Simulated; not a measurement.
{"formula": "YTaO4", "space_group": "P2_1/c", "property": "lattice thermal conductivity", "of": {"temperature_K": 600}, "method": {"name": "the phonons' Boltzmann equation by relaxation times, with three-phonon and isotope scattering, and wave-like tunnelling between branches, on forces from r²SCAN", "program": "The DFT code and phono3py 4.13, with our own scripts for the force constants", "known_error": "In our tests near 300 K, some in PBEsol, crystals that were too anharmonic for this method or had imaginary modes came out at 0.3 to 4 times the measured value."}, "notes": ["The crystal is taken as perfectly ordered, and any mixing of its elements on one kind of site, as in a solid solution, would usually lower the conductivity, and greatly if their masses differ widely.", "Wavevectors q are in the reciprocal axes of the conventional cell.", "The values leave out spin–orbit coupling.", "The remaining notes are on the crystal's structure and ground state.", "In a wide-gap oxide of Ti, V, Nb, Ta, Mo or W, the gap in r²SCAN is typically 0 to 15% below the measured edge of absorption, by our tests."], "caution": "Some of these results are doubtful; see the notes after them.", "values": {"conductivity_W_per_m_K": null}, "structure": {"cell": {"a": 7.515, "b": 5.311, "c": 7.542, "beta": 98.26}, "sites": [["Y", "4e", 0.146, 0.2218, 0.3897], ["Ta", "4e", 0.336, 0.7295, 0.1856], ["O", "4e", 0.1112, 0.5127, 0.1705], ["O", "4e", 0.1743, 0.0014, 0.1195], ["O", "4e", 0.3317, 0.6278, 0.9365], ["O", "4e", 0.4336, 0.0976, 0.8097]], "relaxed_in": "r²SCAN", "starting_structure": "a calculated one from the Alexandria database"}, "ground_state": {"method": "r²SCAN", "program": "dft", "energy_above_hull_meV_per_atom": 21, "magnetic_order": "none"}, "notes_on_the_results": {"notes": ["The conductivity isn't settled, since the fitted force constants give imaginary phonons, among them one of 7i cm⁻¹ at q = (1/4, 0, 0) (in the Brillouin zone of P2_1/c), moving the atoms mostly along b, with 55% of its kinetic energy on Ta, 27% on Y and 18% on O, which may be the fit's error or a real instability.", "With the imaginary modes simply left out, phono3py gives 2.5 W/(m K) at 600 K, as a mean over directions, with principal values from 1.9 to 3.1. That is by relaxation times and tunnelling, and without four-phonon scattering. It may be far off, and counts as no value. In our test in DFT, five real crystals with modes of up to 110i cm⁻¹ came out at 0.3 to 1.9 times their measured conductivities.", "A separate calculation of its harmonic spectrum, by frozen waves, found no imaginary mode at its own wavevectors.", "The remaining notes are on the crystal's structure and ground state.", "The crystal lies 21 meV per atom above another structure of this formula, a measured one (COD 1535553) in space group P2/c."]}, "run_times": {"this_property": ["Drawing of randomly displaced supercells: 3 s on 4 vCPUs (AMD EPYC).", "r²SCAN single point, 74 runs: from 7 s (72 atoms, 6 k-points) to 35 s (120 atoms, 2×2×2 k-mesh) on 16 vCPUs, summing to 19 min.", "r²SCAN DFPT permittivity and Born charges with their ground state (24 atoms, 32 k-points, further k-points of its own for the field's response): 26 s on 16 vCPUs (AMD EPYC).", "phono3py, harmonic phonons, after a fit of force constants to given forces (24 atoms, 225 q-points): 3.9 min on 16 vCPUs (AMD EPYC).", "phono3py, phonon Boltzmann transport by relaxation times with three-phonon scattering, after a fit of force constants to given forces (24 atoms, 225 q-points): 4.0 min on 16 vCPUs (Intel Xeon).", "Together these used 7.4 vCPU-hours."]}}